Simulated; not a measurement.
{"formula": "Pt6BBi2", "space_group": "C2/m", "property": "Bader charges", "method": {"name": "r²SCAN, with Bader's analysis of the density", "program": "our DFT code", "known_error": "In our tests on over 100 crystals, our DFT code's and VASP's mean charges of an element differed by 0.01 e in the median, and by about 0.3 e at most, in perchlorates, where our DFT code's match a calculation with all the electrons."}, "notes": ["A Bader charge is not an oxidation state: in a salt it's usually smaller, and in an alloy it also counts how the atoms share the space.", "Our own script averages the atoms' charges, and gives any maximum of the density on a bond between two like atoms of a non-metal or metalloid to those atoms.", "Electrons between the atoms, as in an electride, count as an atom's unless the density has a maximum there.", "The values leave out spin–orbit coupling."], "structure": {"cell": {"a": 9.786, "b": 5.646, "c": 5.817, "beta": 107.36}, "sites": [["Pt", "4i", 0.1146, 0, 0.7198], ["Pt", "8j", 0.1327, 0.2473, 0.2779], ["B", "2a", 0, 0, 0], ["Bi", "4i", 0.3646, 0, 0.169]], "relaxed_in": "r²SCAN", "starting_structure": "a calculated one from the Alexandria database"}, "values": {"mean_charges_e": {"Pt": -0.4, "B": 0.42, "Bi": 0.98}, "mean_basin_volumes_Å3": {"Pt": 18.3, "B": 6.3, "Bi": 18.6}}, "ground_state": {"method": "r²SCAN", "program": "our DFT code", "energy_above_hull_meV_per_atom": 130, "magnetic_order": "none"}, "run_times": {"this_property": ["Our DFT code, r²SCAN single point with Bader charges (9 atoms, 576 k-points): 10 s on 16 vCPUs (AMD EPYC)."]}}